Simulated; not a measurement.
{"formula": "CsLaP4O12", "space_group": "P2_1", "property": "an insulator's optical gap, which is its quasiparticle gap less the exciton's binding", "method": {"name": "G₀W₀ with the Bethe–Salpeter equation, starting from the crystal as relaxed in r²SCAN", "program": "dft", "as_run": ["Optical gap by G₀W₀ and the Bethe–Salpeter equation, in the DFT code, from r²SCAN's states on its structure from r²SCAN. Spin–orbit coupling, phonons and the ions' screening are left out."], "by_quantity": ["optical gap: G₀W₀ and the Bethe–Salpeter equation, for the lowest exciton, which may be dark or indirect"], "in_general": "The lowest singlet exciton's binding energy is taken off G₀W₀'s gap from r²SCAN, which copper can make 1 eV too low. Spin–orbit coupling, phonons and the ions' screening are left out. The result missed 45 measured optical gaps above 3 eV by 0.4 eV on average, against HSE06's 0.8. It was 0.3 eV too high in d⁰ and f⁰ oxides under 5 eV, probably partly because our basis is incomplete, and averaged 0.3 too low above 5 eV. The DFT code calculates the quasiparticle levels and solves the equation. Our own scripts extrapolate both in k-points and basis, subtract the binding from the gap, and use the Wannier–Mott formula for an exciton that is too wide.", "caveats": ["r²SCAN puts the empty f levels of La among the d levels and mixes the two, which GW on fixed orbitals can't undo. Where those states form the conduction bottom, the gap can come out too wide. In our tests on eleven such crystals, a start from HSE06 gave from 0.7 eV less to 0.5 more than one from r²SCAN, and 0.2 less in the median, where in other wide gaps it gives 0.2 to 0.5 more.", "No parameter was fitted to measurement, but r²SCAN is G₀W₀'s usual start here because it came nearest to measured gaps in tests, which may have included this crystal."]}, "notes": ["Optical gap by G₀W₀ and the Bethe–Salpeter equation, in the DFT code, from r²SCAN's states on its structure from r²SCAN. Spin–orbit coupling, phonons and the ions' screening are left out.", "r²SCAN puts the empty f levels of La among the d levels and mixes the two, which GW on fixed orbitals can't undo. Where those states form the conduction bottom, the gap can come out too wide. In our tests on eleven such crystals, a start from HSE06 gave from 0.7 eV less to 0.5 more than one from r²SCAN, and 0.2 less in the median, where in other wide gaps it gives 0.2 to 0.5 more."], "structure": {"cell": {"a": 7.262, "b": 9.34, "c": 8.883, "beta": 99.41}, "sites": [["Cs", "2a", 0.173, 0.0025, 0.1777], ["La", "2a", 0.2968, 0.837, 0.6973], ["P", "2a", 0.1479, 0.4621, 0.5441], ["P", "2a", 0.1956, 0.41, 0.2278], ["P", "2a", 0.4158, 0.6111, 0.072], ["P", "2a", 0.4392, 0.2299, 0.6267], ["O", "2a", 0.0038, 0.8674, 0.8161], ["O", "2a", 0.0355, 0.8883, 0.4897], ["O", "2a", 0.1591, 0.5979, 0.6316], ["O", "2a", 0.2281, 0.4917, 0.3893], ["O", "2a", 0.2291, 0.5382, 0.1157], ["O", "2a", 0.2926, 0.3546, 0.6406], ["O", "2a", 0.3445, 0.2999, 0.2312], ["O", "2a", 0.3458, 0.0893, 0.5931], ["O", "2a", 0.3557, 0.6826, 0.924], ["O", "2a", 0.424, 0.783, 0.4676], ["O", "2a", 0.427, 0.0068, 0.9102], ["O", "2a", 0.4559, 0.7346, 0.1984]], "relaxed_in": "r²SCAN", "starting_structure": "a measured one from the Crystallography Open Database"}, "values": {"optical_gap_by_G₀W₀_and_the_Bethe–Salpeter_equation_in_eV": 8.01, "energy_of_the_lowest_direct_exciton_by_G₀W₀_and_the_Bethe–Salpeter_equation_in_eV": 8.01, "excess_of_the_least_direct_gap_over_the_band_gap_by_G₀W₀_before_the_exciton_in_eV": 0, "binding_energy_of_the_exciton_that_the_optical_gap_counts_in_eV": 1.16, "band_gap_by_G₀W₀_before_the_exciton_in_eV": 9.17, "is_found_to_have_a_dark_or_weak_lowest_exciton_with_no_bright_line_within_0.4_eV_(counted_as_no_if_its_brightness_isn't_calculated)": false}, "notes_on_the_results": {"notes": ["Band gap by G₀W₀: 9.17 eV, direct, at a point near k = (0.25, 0, 0). Other k-points, in another valley or along a flat band, lie so near an edge in energy that whether the gap is direct is too close to tell. Taken at face value, the valence band is about as high at the zone-boundary point k = (0.5, 0, −0.5) as at a point near k = (0.25, 0, 0), and the conduction band is 0.11 eV higher at a point near k = (0, 0.25, 0.25) than at a point near k = (0.25, 0, 0). In r²SCAN the valence-band top is at a point near k = (0.16, 0.22, 0.4), where G₀W₀'s band is too near its own top to tell which is higher. In r²SCAN the conduction-band bottom is at a point near k = (0.16, 0.22, 0.4), where G₀W₀'s band is too near its own bottom to tell which is lower. Here k is in the reciprocal axes of the conventional cell.", "G₀W₀ changes the order of r²SCAN's bands near the gap, so the lowest exciton isn't the one that r²SCAN's bands give, which is bound by 1.88 eV. On G₀W₀'s own levels, with an electronic permittivity of 2.27 in the random-phase approximation, the equation binds the lowest one by 1.16 eV below the least direct gap. That is from one coarse k-mesh, which tends to bind too strongly, and the exciton's brightness isn't known.", "Optical gap: 8.01 eV, with a numerical error of about 0.26 eV."], "on_the_method": {"caveats": ["On G₀W₀'s own levels, with an electronic permittivity of 2.27 in the random-phase approximation, the equation binds the lowest one by 1.16 eV below the least direct gap. That is from one coarse k-mesh, which tends to bind too strongly, and the exciton's brightness isn't known."], "uncertainty_of_the_calculation": {"optical gap": "0.26 eV"}}}, "run_times": {"this_calculation": ["G₀W₀@r²SCAN quasiparticle energies with their ground state, 2 runs (36 atoms): 32 s (4 k-points, 1,462 bands, 100 eV screening cutoff) and 1.7 min (2 k-points, 2,973 bands, 165 eV screening cutoff) on 16 vCPUs (AMD EPYC).", "G₀W₀@r²SCAN quasiparticle energies with their ground state, 3 runs (36 atoms): from 2.5 min (12 k-points, 1,462 bands, 100 eV screening cutoff) to 9.3 min (32 k-points, 1,462 bands, 100 eV screening cutoff) on 60 vCPUs (AMD EPYC), summing to 17 min.", "G₀W₀@r²SCAN quasiparticle energies with their ground state, 2 runs (36 atoms, 2 k-points): 52 s (1,462 bands, 100 eV screening cutoff) and 2.7 min (1,564 bands, 105 eV screening cutoff) on 4 vCPUs (AMD EPYC).", "r²SCAN single point with band energies, 5 runs (36 atoms): from 10 s (16 k-points, bands at 8 k-points) to 67 s (60 k-points, bands at 53 k-points) on 16 vCPUs, summing to 2.2 min.", "r²SCAN DFPT permittivity and Born charges with their ground state (36 atoms, 24 k-points): 4.9 min on 16 vCPUs (Intel Xeon).", "BSE@r²SCAN singlet and triplet excitons with their ground state and RPA screening, 3 runs (36 atoms, 26 valence and 12 conduction bands, 477 empty bands in the screening, 50 eV screening cutoff): from 91 s (12 k-points) to 7.4 min (36 k-points) on 16 vCPUs (AMD EPYC), summing to 11 min.", "BSE@r²SCAN singlet and triplet excitons with their ground state and RPA screening (36 atoms, 12 k-points, 40 valence and 47 conduction bands, 1,558 empty bands in the screening, 110 eV screening cutoff): 20 min on 32 vCPUs (AMD EPYC).", "BSE@G₀W₀@r²SCAN singlet exciton with its quasiparticle energies and ground state, 2 runs (36 atoms, 12 k-points, 1,350 empty bands in the screening, 100 eV screening cutoff): 26 min (26 valence and 16 conduction bands) and 35 min (26 valence and 12 conduction bands) on 16 vCPUs.", "Together these used 50 vCPU-hours."]}}